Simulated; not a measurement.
{"material": "amorphous Ge₇Se₉₃", "family": "selector and phase-change alloys", "design": {"base": "Se", "second": "Ge", "second_percent": 7, "third": null, "third_percent": 0, "fourth": null, "fourth_percent": 0}, "nominal_atomic_percent": {"Ge": 7.0, "Se": 93.0}, "method": "One cell of this glass, which learned potentials quenched from the melt and DFT then relaxed. One cell's values scatter about the glass's. The melts were cooled under a load, which was chosen to bring six trial glasses near their measured densities. So fast a quench leaves more disorder than a real glass has, and the composition may really crystallise or unmix. VASP then calculated the cells in r²SCAN+rVV10 at one k-point, without spin. A cell counts as relaxed if no force is over 0.15 eV/Å. A learned potential proposes how the ions follow a strain or a field, and directions in which it slides are pinned. That can leave one cell's modulus a fifth too high. The moduli are Voigt's averages, an upper bound. Neighbours are counted within 0.4 Å of the sum of their covalent radii but not across four-membered rings, and their means are over the atoms. The mean bond length averages each kind of bond's median. The formation energy is from the elements' crystals and molecules, whose runs had their own cutoff and k-meshes, with no correction. The electrons' responses are plain r²SCAN's. The spectrum is of independent electrons on a finer mesh, with the empty bands raised by HSE06's shift. Tauc's line is fitted where α is 100,000 to 400,000 per cm. The index is at 1550 nm, from that spectrum alone. The index leaves out the defects' absorption, below the Tauc gap or under 0.25 eV in r²SCAN. A nearly gapless cell's index can be a fifth from the others'.", "check_against_measurements": {"summary": "Against measurements on chalcogenide films and glasses, this method's mean error, and its root-mean-square error in a change, were: density 3% low and 4% (32 cases, and 1 with no value); Young's modulus 14% low and 20% (32 cases); index 7% high and 11% (18 cases); dielectric constant κ 4% high and 24% (8 cases, and 2 with no value); Tauc gap 22% low and 29% (27 cases). Over amorphous materials of all sorts, they were 1% high and 2% for 50 bond lengths, and 1% high and 13% for 53 coordination numbers. Between like materials the Tauc gap did no better than predicting no change. There were too few cases to judge dielectric constant κ. No formation energy or thermal conductivity was compared.", "properties": {"density": {"bar": "met", "least_change_taken_as_resolved": "10%"}, "Young's modulus": {"bar": "missed, with an error in a change of 20%, against a bar of 13% and 44% for predicting no change", "least_change_taken_as_resolved": "22%"}, "refractive index": {"bar": "missed, with an error in a change of 11%, against a bar of 3.5% and 22% for predicting no change", "least_change_taken_as_resolved": "13%"}, "mean bond length": {"bar": "missed, with an error in a change of 2.7% among films, against a bar of 2% and 22% for predicting no change", "least_change_taken_as_resolved": "4%"}, "mean coordination number": {"bar": "missed, with an error in a change of 13% (15% among films), against a bar of 10% and 69% for predicting no change", "least_change_taken_as_resolved": "17%"}}, "failed": {"Tauc gap, between like materials": "an error in a change of 29%, against a bar of 9% and 24% for predicting no change"}}, "atoms_in_the_cell": {"Ge": 7, "Se": 93}, "density_g_per_cm3": 4.157, "youngs_modulus_gpa": 12.719, "mean_coordination": 2.14, "mean_bond_length_angstrom": 2.364, "formation_energy_ev_per_atom": 0.024, "static_dielectric_constant": 7.761, "refractive_index": 2.556, "tauc_gap_ev": 1.722, "bulk_modulus_gpa": 10.308, "shear_modulus_gpa": 4.913, "electronic_dielectric_constant": 6.542, "hse06_gap_between_levels_at_gamma_ev": 1.987, "failures": [], "structure_from_the_learned_potential": {"cubic_cell_side_angstrom": 14.531, "positions_angstrom": {"Ge": [[10.121, 3.164, 13.635], [1.012, 10.503, 9.936], [12.382, 8.076, 1.423], [6.651, 9.472, 2.161], [4.155, 11.926, 10.403], [13.329, 7.873, 8.93], [10.027, 6.371, 14.286]], "Se": [[4.671, 2.795, 8.279], [13.394, 10.001, 2.374], [4.821, 2.614, 3.162], [7.798, 12.446, 14.393], [10.849, 8.745, 11.447], [1.133, 4.034, 11.34], [7.956, 4.279, 8.184], [13.863, 2.192, 8.403], [6.522, 8.185, 9.69], [7.392, 1.706, 1.044], [5.116, 4.175, 1.433], [12.104, 0.333, 12.961], [2.527, 12.838, 1.118], [13.894, 12.19, 5.074], [2.48, 10.718, 0.139], [12.538, 6.684, 3.357], [10.101, 8.388, 0.921], [8.052, 6.196, 13.038], [8.557, 2.239, 3.001], [4.67, 10.549, 3.027], [10.61, 8.508, 4.966], [13.924, 10.081, 8.283], [9.85, 10.506, 5.785], [4.777, 13.454, 1.079], [6.147, 3.378, 4.939], [11.339, 12.98, 1.247], [12.344, 11.879, 11.416], [13.581, 7.114, 14.147], [7.086, 7.446, 3.4], [3.205, 5.542, 1.542], [5.027, 7.123, 4.45], [1.123, 1.077, 13.604], [3.851, 6.662, 11.185], [9.678, 4.884, 4.93], [8.347, 11.061, 2.563], [1.294, 8.831, 4.955], [11.855, 14.029, 10.673], [0.196, 5.963, 3.232], [6.192, 11.171, 11.375], [0.121, 3.896, 2.096], [9.172, 4.5, 11.826], [2.818, 9.469, 2.139], [1.465, 11.145, 5.384], [6.947, 11.193, 7.735], [4.83, 8.317, 6.443], [10.763, 2.562, 9.846], [12.346, 2.651, 12.901], [2.522, 14.414, 4.071], [9.773, 13.587, 7.16], [4.801, 0.393, 13.747], [8.979, 0.171, 4.046], [4.482, 4.202, 6.438], [3.169, 1.951, 14.387], [8.184, 9.29, 8.503], [12.38, 4.021, 9.008], [11.016, 7.596, 9.373], [9.876, 6.661, 6.41], [13.269, 11.753, 0.817], [7.189, 13.149, 12.212], [11.844, 3.878, 4.68], [0.972, 3.067, 5.206], [6.196, 3.936, 9.695], [10.16, 4.449, 1.099], [8.072, 13.076, 8.637], [9.147, 1.047, 14.121], [11.312, 0.238, 3.933], [4.572, 12.879, 6.893], [4.311, 0.231, 5.544], [11.902, 6.123, 12.777], [0.503, 0.798, 4.891], [4.339, 13.869, 9.052], [1.226, 1.729, 11.341], [5.575, 6.71, 8.092], [7.732, 11.157, 4.873], [3.257, 10.053, 9.254], [9.147, 2.274, 8.148], [10.058, 11.877, 14.03], [1.281, 3.059, 7.571], [2.598, 12.715, 12.027], [5.128, 7.366, 0.025], [6.756, 9.093, 14.346], [3.424, 8.008, 13.105], [11.902, 1.75, 5.655], [13.892, 6.481, 7.101], [3.471, 4.508, 11.909], [11.585, 12.261, 8.066], [0.29, 7.247, 10.68], [1.496, 4.552, 0.291], [13.377, 13.367, 7.062], [10.186, 10.919, 10.921], [0.825, 12.803, 10.487], [1.527, 7.392, 6.805], [0.395, 9.259, 11.87]]}}, "structure_relaxed_by_dft": {"cubic_cell_side_angstrom": 14.639, "positions_angstrom": {"Ge": [[10.225, 3.102, 13.741], [1.086, 10.603, 10.143], [12.367, 8.093, 1.416], [6.671, 9.62, 2.176], [4.245, 12.065, 10.438], [13.476, 7.993, 9.04], [10.055, 6.346, 14.361]], "Se": [[4.567, 2.88, 8.377], [13.396, 10.004, 2.378], [4.851, 2.535, 3.261], [7.835, 12.467, 14.502], [10.914, 8.784, 11.545], [1.133, 4.185, 11.536], [7.943, 4.281, 8.201], [14.018, 2.282, 8.498], [6.606, 8.221, 9.723], [7.541, 1.68, 1.044], [5.168, 4.201, 1.644], [12.35, 0.348, 13.048], [2.55, 13.007, 1.083], [13.869, 12.179, 5.125], [2.69, 10.919, 0.036], [12.515, 6.645, 3.324], [10.082, 8.386, 0.888], [8.077, 6.077, 13.108], [8.613, 2.227, 3.059], [4.683, 10.626, 3.095], [10.794, 8.523, 5.113], [14.131, 10.19, 8.435], [10.005, 10.553, 5.852], [4.788, 13.671, 1.155], [6.122, 3.331, 5.07], [11.396, 13.029, 1.238], [12.447, 11.96, 11.535], [13.573, 7.172, 14.238], [7.176, 7.614, 3.42], [3.306, 5.623, 1.824], [5.134, 7.163, 4.459], [1.198, 1.211, 13.702], [3.817, 6.851, 11.297], [9.773, 4.897, 4.95], [8.422, 11.155, 2.576], [1.2, 8.861, 4.939], [12.054, 14.129, 10.766], [0.09, 5.953, 3.236], [6.368, 11.364, 11.297], [0.099, 4.008, 1.885], [9.248, 4.405, 11.904], [2.882, 9.606, 2.009], [1.347, 11.166, 5.39], [7.07, 11.197, 7.718], [4.837, 8.406, 6.422], [10.822, 2.537, 9.812], [12.448, 2.687, 12.933], [2.424, 14.371, 4.097], [9.849, 13.671, 7.285], [4.857, 0.479, 13.912], [9.058, 0.156, 4.078], [4.424, 4.226, 6.496], [3.238, 2.085, 14.51], [8.279, 9.289, 8.508], [12.433, 4.047, 9.059], [11.148, 7.7, 9.438], [10.0, 6.638, 6.475], [13.295, 11.778, 0.815], [7.245, 13.31, 12.324], [11.948, 3.865, 4.79], [0.874, 3.011, 5.108], [6.197, 3.994, 9.729], [10.233, 4.421, 1.083], [8.157, 13.064, 8.731], [9.311, 0.961, 14.271], [11.403, 0.249, 4.017], [4.603, 12.896, 6.831], [4.236, 0.147, 5.508], [11.93, 6.13, 12.845], [0.435, 0.723, 4.913], [4.28, 13.922, 8.962], [1.267, 1.883, 11.444], [5.565, 6.837, 8.09], [7.898, 11.243, 4.933], [3.325, 10.114, 9.435], [9.171, 2.284, 8.137], [10.117, 11.969, 14.085], [1.256, 3.112, 7.466], [2.789, 13.033, 12.063], [5.316, 7.388, 14.605], [6.713, 9.305, 14.45], [3.441, 7.995, 13.35], [11.923, 1.741, 5.775], [13.994, 6.561, 7.208], [3.505, 4.648, 11.928], [11.692, 12.35, 8.198], [0.265, 7.328, 10.825], [1.653, 4.861, 0.341], [13.473, 13.402, 7.127], [10.282, 10.994, 11.083], [0.879, 12.915, 10.674], [1.505, 7.454, 6.804], [0.417, 9.33, 12.042]]}}, "run_times": ["melt and quench on a learned NEP in LAMMPS, and an anneal on PET-MAD-S 1.6, 6 runs (100 atoms): 936 to 1,429 s each on 4 vCPUs (AMD EPYC).", "r²SCAN+rVV10 relaxation in VASP, 6 runs (100 atoms): 506 to 984 s each on 16 vCPUs (AMD EPYC, Intel Xeon).", "r²SCAN response to a field in VASP, 4 runs (100 atoms): 1,114 to 1,847 s each on 16 vCPUs (AMD EPYC, Intel Xeon).", "r²SCAN+rVV10 force constants in VASP, 4 runs (100 atoms): 603 to 764 s each on 16 vCPUs (AMD EPYC).", "r²SCAN+rVV10 elastic constants in VASP, 6 runs (100 atoms): 727 to 1,320 s each on 16 vCPUs (AMD EPYC, Intel Xeon).", "HSE06 levels in VASP, 4 runs (100 atoms): 178 to 355 s each on 16 vCPUs (AMD EPYC).", "r²SCAN optical spectrum in VASP, 4 runs (100 atoms): 421 to 808 s each on 16 vCPUs (AMD EPYC)."]}